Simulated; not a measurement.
{"film": "amorphous In–Ga–Zn oxide (In:Ga:Zn = 1:1:2)", "defect": "an oxygen vacancy", "method": "Plane-wave PAW DFT in VASP 6.6.1, with the potentials In_d, Ga_d_GW, Zn, O and H, at 450 eV, in a periodic amorphous cell of about 72 metal atoms, made self-consistent at the one k-point (¼, ¼, ¼). Each run begins with a rough one in PBEsol, which in a charged cell gives a BRMIX warning, as it starts from neutral atoms. Every run is a single point at a structure that r²SCAN relaxed in our DFT code, in a cell that a learned potential had quenched. A defect's structure is a minimum from a search about one site. It needn't be the lowest there, nor its charge the stable one. The cell has one defect for about 100 O, and a uniform background cancels any charge. Its O are matched to the perfect film's by the least movement, which also names any vacant site, and a distance from the defect is from the nearest of that site and its H. The O K edge is the absorption of X-rays by one O's 1s electron, in the dipole approximation, as the mean of three polarisations. The cell is made self-consistent, without spin, with a whole 1s electron or half of one taken from that O and from the cell, in the meta-GGA r²SCAN or LAK. With that density held, the empty levels are found at four special k-points. A line's energy is its level, plus the cost in total energy of the whole hole in the same functional, plus one constant for each method, which puts crystalline ZnO's highest peak at 537.6 eV, the median of seven published spectra, which span 1.1 eV. Lines are Gaussians, 1 eV wide at half height, and there are no vibrations or excitations of a second electron. Everything is for 528 to 548 eV. The edge is where the cross-section first reaches 0.25 Mb, the mean energy is weighted by it, and a peak is a maximum that stands out by 3% of the highest. An initial-state shift is the depth of r²SCAN's 1s level with no hole, less the mean in the perfect cell. For that, the levels of the half of the atoms that lie furthest from the defect are aligned with the perfect cell's. The O is the hydroxyl's, or at a vacancy the one within 4 Å whose level the vacancy changes most, up or down. It's compared with the O at the same site of the perfect film. A film's spectrum would be the mean over all its O. The initial-state shifts aren't corrected for the charged defect's periodic images or background. In, Ga and Zn count as bonded to O within 2.65, 2.35 and 2.5 Å, and to H within 2.45, 2.2 and 2.25, and H to O within 1.3.", "film's_making": "The film is modelled by 8 cubic, periodic and stoichiometric cells of 162 atoms, with no surface and no hydrogen of their own. A learned potential cooled each from a melt, at 30 K/ps from 1,900 to 700 K, at no pressure. Most compositions were cooled more slowly, but those like this one then tend to crystallise. r²SCAN relaxed the cells to zero pressure, though a cube keeps a shear stress of about 1 GPa, and aged them: it put a vacancy (neutral, and +2) or a proton at each O, or a hydride beside each metal atom, relaxed, undid that and relaxed again, and kept any form that was over 0.04 eV lower with no O–O or metal–metal bond. A wider search can still find lower ones. A sputtered or ALD film isn't made so, and its structure may differ.", "known_errors": "At three sites in r²SCAN with a whole hole, a 3×3×3 mesh in place of the four k-points changed the cross-section by 1% on average, and moved the edge and peaks by at most 0.1 eV, though a faint peak can come or go. No larger cell was tried, and no second code has repeated a spectrum.", "lab_check": "Six measured peaks of crystalline β-Ga₂O₃, In₂O₃ and Mg(OH)₂ were compared with our nearest ones. On the scale that we had fixed beforehand, from the highest peaks of ZnO and MgO, r²SCAN's with a whole hole were 1.0 eV off on average, or 30% of the peaks' spacing, which misses our bar of 15%. That matched different peaks of MgO, so after seeing the spectra we set the scale here on ZnO alone. On it the miss is 0.5 eV (15%) with a whole hole in either functional, which is no fresh test. Half a hole does as well on the oxides, but gives no separate first peak in the hydroxide. The heights weren't checked, and we found no measured spectrum of a film like these or of a defect.", "series": "O K edges: oxygen vacancies in amorphous In–Ga–Zn oxide (In:Ga:Zn = 1:1:2)", "cell": {"name": "cell 6, site 120", "atoms_with_no_defect": "In18 Ga18 Zn36 O90", "side_Å": 12.8, "film's_density_g/cm³": 5.67}, "charge": "+2", "metals_about_the_vacant_site_in_the_perfect_film": "InZn3", "atoms_within_4_Å_of_the_defect_or_described_below,_by_their_numbers_in_this_cell,_xyz_in_Å": "the vacant site: 0.00 0.00 0.00; Zn 45: -0.56 -1.16 -1.58; Zn 54: 1.29 -1.17 1.07; O 102: 1.08 -1.59 -0.78; O 105: 0.30 0.14 2.28; Zn 66: 0.28 1.99 -1.15; In 2: -1.37 1.16 1.58; O 119: -0.66 0.69 -2.29; O 112: 0.28 2.38 0.74; O 82: -1.88 -2.28 -0.26; O 104: -2.79 1.05 -0.09; O 145: 2.87 0.14 1.31; In 7: 1.90 1.86 1.99; Zn 57: -3.20 -0.89 0.32; O 122: -2.59 -0.54 2.17; O 149: -0.24 -2.67 2.28; Zn 48: -2.62 1.25 -2.05; Zn 56: -0.91 -1.19 3.25; Ga 34: -1.07 -3.51 0.90; O 96: -1.15 3.41 -1.31; Zn 51: 1.28 -3.39 -1.35; O 129: -1.33 -2.32 -2.96", "about_this_form": ["The film doesn't go back once this defect is undone, so its changes include a lasting rearrangement."], "O": "atom 119", "is": "the most changed O within 4 Å", "neighbours_(and_how_many_O_each_metal_has)": "Ga at 1.92 Å (4 O), Zn at 1.97 Å (4 O), Zn at 1.99 Å (4 O), Zn at 2.05 Å (4 O)", "from_the_defect_Å": 2.48, "in_the_perfect_film": "Ga at 1.86 Å (4 O), Zn at 2.00 Å (4 O), Zn at 2.04 Å (5 O), Zn at 2.09 Å (5 O)", "moved_from_there_Å": 0.29, "initial-state_shift_in_r²SCAN_eV": 0.8, "of_which_the_change_from_the_perfect_film_eV": 0.89, "absorption_in_the_perfect_film": {"cross-section_in_Mb_at_every_0.5_eV_from_528_eV": {"r²SCAN, whole hole": "0.00 0.00 0.00 0.00 0.00 0.00 0.01 0.04 0.11 0.21 0.38 0.58 0.72 0.84 1.01 1.04 0.99 1.04 1.06 1.00 1.01 0.97 0.79 0.68 0.61 0.56 0.54 0.49 0.43 0.41 0.42 0.43 0.42 0.35 0.31 0.29 0.28 0.27 0.27 0.27 0.28", "r²SCAN, half a hole": "0.00 0.00 0.00 0.00 0.00 0.01 0.04 0.08 0.14 0.24 0.38 0.49 0.62 0.78 0.89 0.89 0.98 1.08 1.09 1.10 1.23 1.24 1.12 0.99 0.87 0.81 0.74 0.63 0.56 0.56 0.58 0.57 0.50 0.43 0.40 0.36 0.33 0.32 0.32 0.32 0.34", "LAK, whole hole": "0.00 0.00 0.00 0.00 0.00 0.00 0.02 0.05 0.12 0.22 0.39 0.58 0.70 0.83 1.01 1.03 0.97 1.00 0.98 0.95 0.98 0.92 0.73 0.64 0.59 0.54 0.52 0.48 0.42 0.40 0.41 0.42 0.40 0.34 0.31 0.29 0.27 0.26 0.26 0.27 0.28"}, "peaks_in_eV_(and_Mb)": {"r²SCAN, whole hole": "535.3 (1.06), 536.8 (1.06)", "r²SCAN, half a hole": "538.2 (1.26)", "LAK, whole hole": "535.2 (1.05), 538.1 (0.98)"}, "edge_eV": {"r²SCAN, whole hole": 532.64, "r²SCAN, half a hole": 532.53, "LAK, whole hole": 532.61}, "mean_energy_eV": {"r²SCAN, whole hole": 538.7, "r²SCAN, half a hole": 539.11, "LAK, whole hole": 538.67}}, "absorption_with_the_defect": {"cross-section_in_Mb_at_every_0.5_eV_from_528_eV": {"r²SCAN, whole hole": "0.00 0.00 0.00 0.00 0.00 0.00 0.01 0.03 0.10 0.24 0.44 0.67 0.91 1.04 1.02 1.01 1.04 1.02 0.95 1.00 1.04 0.90 0.73 0.62 0.53 0.48 0.44 0.40 0.36 0.33 0.33 0.36 0.39 0.40 0.37 0.31 0.27 0.26 0.26 0.27 0.30", "r²SCAN, half a hole": "0.00 0.00 0.00 0.00 0.00 0.00 0.02 0.07 0.15 0.26 0.40 0.58 0.78 0.90 0.94 0.96 0.99 1.06 1.16 1.29 1.33 1.23 1.03 0.87 0.75 0.67 0.60 0.52 0.45 0.43 0.45 0.49 0.51 0.48 0.41 0.35 0.33 0.30 0.29 0.32 0.38", "LAK, whole hole": "0.00 0.00 0.00 0.00 0.00 0.00 0.01 0.05 0.13 0.28 0.47 0.70 0.91 0.98 0.96 0.99 1.01 0.96 0.92 0.98 0.99 0.83 0.69 0.58 0.50 0.46 0.42 0.39 0.35 0.32 0.33 0.35 0.38 0.39 0.36 0.30 0.27 0.26 0.25 0.27 0.30"}, "peaks_in_eV_(and_Mb)": {"r²SCAN, whole hole": "534.6 (1.04), 537.8 (1.05), 544.3 (0.40)", "r²SCAN, half a hole": "537.9 (1.34), 544.0 (0.51)", "LAK, whole hole": "535.9 (1.02), 537.7 (1.01), 544.3 (0.39)"}, "edge_eV": {"r²SCAN, whole hole": 532.53, "r²SCAN, half a hole": 532.44, "LAK, whole hole": 532.42}, "mean_energy_eV": {"r²SCAN, whole hole": 538.49, "r²SCAN, half a hole": 538.85, "LAK, whole hole": 538.43}}, "change_from_the_perfect_film_eV": {"edge": {"r²SCAN, whole hole": -0.1, "r²SCAN, half a hole": -0.09, "LAK, whole hole": -0.19}, "mean energy": {"r²SCAN, whole hole": -0.21, "r²SCAN, half a hole": -0.25, "LAK, whole hole": -0.24}}, "run_times": ["r²SCAN ground state, with core levels and field gradients, in VASP, 2 runs (161 to 162 atoms): 575 to 886 s each on 16 vCPUs (AMD EPYC).", "r²SCAN single point with a core hole, and its absorption at that density, in VASP, 2 runs (161 to 162 atoms): 1,762 to 2,221 s each on 16 vCPUs (AMD EPYC, Intel Xeon).", "r²SCAN single point with half a core hole, and its absorption at that density, in VASP, 2 runs (161 to 162 atoms): 2,255 to 4,716 s each on 16 vCPUs (AMD EPYC).", "LAK single point with a core hole, and its absorption at that density, in VASP, 2 runs (161 to 162 atoms): 2,116 to 2,258 s each on 16 vCPUs (AMD EPYC, Intel Xeon).", "LAK ground state, with core levels and field gradients, in VASP, 2 runs (161 to 162 atoms): 690 to 815 s each on 16 vCPUs (Intel Xeon)."]}